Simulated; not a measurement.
{"formula": "Mn3Pt", "space_group": "Pmmn", "property": "Bader charges", "method": {"name": "r²SCAN, with Bader's analysis of the density", "program": "our DFT code", "known_error": "In our tests on over 100 crystals, our DFT code's and VASP's mean charges of an element differed by 0.01 e in the median, and by about 0.3 e at most, in perchlorates, where our DFT code's match a calculation with all the electrons."}, "notes": ["A Bader charge is not an oxidation state: in a salt it's usually smaller, and in an alloy it also counts how the atoms share the space.", "Our own script averages the atoms' charges, and gives any maximum of the density on a bond between two like atoms of a non-metal or metalloid to those atoms.", "Electrons between the atoms, as in an electride, count as an atom's unless the density has a maximum there.", "The values leave out spin–orbit coupling.", "The remaining notes are on the crystal's structure and ground state.", "r²SCAN can give a metal moments that are too large, or that the real one lacks, and can choose the wrong order.", "r²SCAN's large moments on Mn made several metals' volumes over 5% too large in our tests."], "caution": "The crystal's structure or ground state is in some doubt; see the notes after the results.", "values": {"mean_charges_e": {"Mn": 0.56, "Pt": -1.67}, "mean_basin_volumes_Å3": {"Mn": 12.1, "Pt": 22.2}}, "structure": {"origin_choice": 2, "cell": {"a": 3.805, "b": 7.62, "c": 4.027}, "sites": [["Mn", "2a", 0.25, 0.25, 0.2276], ["Mn", "4e", 0.25, 0.5012, 0.7369], ["Pt", "2b", 0.25, 0.75, 0.2546]], "relaxed_in": "r²SCAN", "starting_structure": "a calculated one from the Alexandria database"}, "ground_state": {"method": "r²SCAN", "program": "our DFT code", "energy_above_hull_meV_per_atom": 0, "magnetic_order": "antiferromagnetic"}, "notes_on_the_results": {"notes": ["The remaining notes are on the crystal's structure and ground state.", "The crystal's relaxation moved far from the starting structure."]}, "run_times": {"this_property": ["Our DFT code, r²SCAN single point with Bader charges (16 atoms, 336 k-points, spin-polarised): 45 s on 16 vCPUs (AMD EPYC)."]}}